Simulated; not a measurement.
{"material": "amorphous SiO₂/largely crystalline HfO₂ with an oxide layer of Dy, at 3.6×10¹⁴ cations/cm²", "family": "thinner and thicker dipole layers between amorphous silica and largely crystalline hafnia", "design": {"dopant": "Dy", "codopant": null, "share": 50, "cations": 4}, "added_cations_1e14_per_cm2": {"Dy": 3.63}, "method": "Learned potentials made this structure. NEP89 quenched the two films, and PET-MAD relaxed them, and then, with every mass set to 25 u, melted the middle of the stack at 5000 K, held it at 3200 K for 4.5 ps, cooled it to 1400 K in 9 ps and then to 100 K, and relaxed it. r²SCAN in our DFT code at 500 eV (PAW, Γ point, dipole correction) then relaxed it for up to 12 steps, towards 0.12 eV/Å. Atoms tagged 0 stayed where the potentials put them, and those tagged 2 moved as one body. The undoped stacks' and crystalline oxides' values were calculated beforehand in our DFT code, with the same PAW files. A threshold shift is the vacuum step of a blank, which is the same stack with a layer of HfO₂, less this stack's. The learned potential is poor for open 4f shells, so it melted Y in place of Dy, and only the DFT relaxation tells the two apart. There Dy is trivalent, with its 4f electrons held in the core, so their levels are left out of the gap. The blank's layer has as many cations as this one. What HSE06 adds to the blank is taken from a blank with eight. No cell was tested for whether bonds still join the silica to the hafnia.", "check_against_measurements": "At this dose the method failed its check. With La, Al and Y, mean shifts from the blank were 0.165 V off, where predicting no shift gives 0.166, though the three came out in the measured order. From the stack with no layer, which wasn't the check's zero, they were 0.05 V off. The measured values were interpolated or scaled from other doses, and the other elements and quantities are unchecked at this one. Measured with Dy alone, in other stacks: about −0.25 V from a 1 nm cap, of which an unknown share reached the interface (Van Elshocht et al., Journal of Vacuum Science and Technology B 27, 209, 2009).", "limits": "There is no silicon channel, gate metal or fixed charge, and the layer was put at the interface by hand. The potentials have no explicit long-range electrostatics. PET-MAD's energies favour large dipoles more than r²SCAN's do, so it probably exaggerates differences between layers. The slab's free faces can set its gap. The melt's height is fixed by an assumed volume for each oxide, which the added thickness mostly repeats.", "note": "This is one small glass. Its step scatters from glass to glass by 0.6 to 1.2 V, depending on the layer, so only the mean of many is a prediction. A state's shares are as our DFT code divides it among the atoms, and another division would give other shares.", "caution": "Some of these results are doubtful; see the notes after them.", "zero_of_the_shifts": "The blank only adds HfO₂ to HfO₂, which should shift nothing, yet its vacuum step lies 0.21 ± 0.05 V from that of the stack with no layer, for an unknown cause. So the zero of these shifts is unsure by about that much, and those from the blank were mostly more negative than the measured ones. This layer's mean shift is negative from the blank and positive from the stack with no layer, so the calculation doesn't show which way it moves a threshold.", "threshold_shift_of_all_cells_V": {"mean": -0.096, "standard_error": 0.072, "cells": 127, "mean_from_the_stack_with_no_layer": 0.116}, "r2SCAN": {"vacuum_step_hafnia_less_silica_eV": -0.974, "slab_gap_eV": 4.115, "highest_filled_state_shares": {"O": 0.94, "Si": 0.0, "Hf": 0.04, "Dy": 0.01}, "lowest_empty_state_shares": {"O": 0.42, "Si": 0.0, "Hf": 0.58, "Dy": 0.0}, "threshold_shift_V": 0.015, "largest_force_left_eV_per_angstrom": 0.104, "dopants": {"Dy": {"effective_coordination_number": 5.4, "oxygen_bond_angstrom": 2.286, "share_of_its_oxygens_on_Si": 0.42, "share_of_its_oxygens_on_Hf": 0.63}}, "Si_O_Si_bridges": 43, "oxygens_on_one_Si": 10, "O_O_bonds": 0}, "structure_from_the_learned_potentials": {"cell_angstrom": [10.5, 10.5, 28.0], "elements": "O O O Si O O Si Si O O O O O O Si O O Si Si O O O Si O O Si Si Si Si O O O Si Si O O O O O O O O O Si O Si O O O O O O Si Si Si O Si O Si O Si O O Si O Si Si O O O O O O O Hf O O O Hf O O O Hf O O O O Hf Hf Hf O Hf Hf Hf O Hf Hf O Hf O Hf Hf O O O Hf Hf O O O O O Hf O O O Hf O O O Hf Hf O Hf O Hf Hf O O O O O O O O O Hf O O O O O O O Dy O Dy O O Dy Dy O O O", "tags": "0010101110110011100001100000111101010111100011001100110001111111000011002121222112111212221121211121112122122111121222122221211111122211222212121111111111", "positions_angstrom": [[1.993, 1.491, 8.913], [4.124, 2.274, 7.516], [0.185, 1.15, 11.211], [9.264, 4.665, 5.992], [9.154, 9.558, 10.584], [5.684, 2.677, 5.484], [4.432, 9.88, 9.571], [1.984, 4.686, 10.554], [7.727, 1.076, 9.996], [8.797, 4.752, 7.546], [9.394, 0.174, 13.196], [1.154, 5.658, 9.555], [2.145, 7.383, 7.976], [10.11, 0.345, 8.668], [7.379, 5.565, 10.815], [3.016, 7.852, 11.943], [3.073, 3.685, 9.845], [0.971, 0.713, 7.905], [4.201, 2.12, 5.91], [4.209, 0.537, 5.548], [8.827, 8.846, 6.001], [5.09, 0.723, 10.233], [8.68, 10.471, 9.283], [0.707, 1.694, 6.623], [6.186, 9.282, 5.981], [2.077, 8.446, 6.743], [9.853, 7.606, 6.311], [4.667, 9.713, 6.369], [6.513, 0.78, 11.017], [5.637, 7.986, 12.982], [9.02, 5.449, 10.871], [6.915, 4.825, 9.399], [0.854, 7.152, 8.941], [9.613, 3.943, 10.839], [7.365, 2.613, 7.615], [6.796, 4.586, 11.974], [4.688, 10.034, 7.957], [2.909, 9.751, 10.141], [1.601, 3.53, 14.714], [0.904, 8.116, 10.189], [0.992, 9.499, 12.203], [10.065, 7.369, 7.937], [2.804, 2.816, 5.337], [7.881, 3.848, 8.533], [6.769, 9.85, 11.732], [7.364, 3.225, 12.653], [1.689, 9.894, 7.348], [1.978, 3.761, 7.614], [0.704, 3.799, 11.182], [7.037, 7.109, 10.974], [3.549, 8.567, 6.068], [7.71, 10.076, 8.004], [2.776, 6.585, 12.964], [0.32, 3.202, 15.674], [2.926, 2.761, 8.483], [8.186, 3.61, 5.318], [1.425, 3.113, 6.229], [5.176, 8.579, 10.194], [10.073, 10.263, 11.766], [2.961, 9.328, 16.202], [6.123, 8.361, 11.514], [8.988, 3.191, 12.179], [6.507, 1.988, 12.072], [2.015, 8.821, 11.137], [9.304, 6.249, 5.575], [7.235, 2.443, 5.993], [7.643, 9.903, 6.394], [7.726, 0.898, 5.702], [9.049, 3.242, 9.522], [2.639, 5.332, 11.869], [0.268, 4.088, 5.658], [0.856, 7.983, 5.76], [8.145, 4.807, 22.629], [6.788, 4.298, 18.354], [1.6, 3.055, 22.253], [4.403, 4.999, 18.978], [8.142, 1.308, 22.625], [0.129, 10.056, 20.868], [9.515, 8.305, 21.154], [3.935, 1.571, 19.06], [7.577, 6.167, 16.968], [0.127, 3.057, 20.866], [5.894, 7.245, 14.806], [8.131, 2.46, 16.642], [9.367, 4.601, 18.96], [2.852, 10.062, 20.67], [4.21, 8.046, 19.01], [1.601, 10.056, 22.255], [1.601, 6.554, 22.249], [6.852, 6.555, 22.257], [1.648, 0.674, 18.28], [2.074, 2.666, 18.703], [4.267, 8.307, 21.151], [10.407, 10.062, 18.281], [2.895, 8.308, 22.621], [6.696, 10.158, 18.778], [2.761, 6.609, 18.564], [6.906, 8.1, 18.54], [6.848, 3.055, 22.254], [6.885, 5.67, 14.484], [8.328, 2.842, 18.559], [6.036, 6.306, 18.312], [0.452, 1.306, 22.681], [8.204, 10.203, 17.498], [2.896, 4.805, 22.62], [9.515, 1.306, 21.154], [7.399, 4.279, 15.836], [5.704, 8.309, 22.682], [5.377, 3.054, 20.863], [5.472, 3.66, 16.199], [5.199, 10.208, 17.614], [7.469, 3.028, 14.215], [3.28, 9.813, 18.024], [2.854, 6.557, 20.665], [2.072, 6.011, 16.708], [5.38, 6.557, 20.867], [4.262, 1.305, 21.154], [0.454, 4.808, 22.679], [3.997, 6.194, 13.994], [8.103, 10.056, 20.67], [6.85, 10.056, 22.254], [9.513, 4.806, 21.154], [8.146, 8.306, 22.627], [5.146, 3.069, 18.148], [0.454, 8.303, 22.68], [0.117, 5.241, 17.56], [8.441, 8.037, 17.095], [1.592, 4.897, 18.946], [9.537, 8.456, 19.005], [9.599, 1.313, 19.07], [3.252, 3.235, 17.287], [8.102, 6.556, 20.671], [0.13, 6.555, 20.86], [5.703, 4.806, 22.678], [6.62, 1.713, 18.831], [10.105, 6.974, 16.762], [4.266, 4.805, 21.149], [5.701, 1.305, 22.68], [2.848, 3.051, 20.666], [2.894, 1.307, 22.629], [0.605, 3.118, 17.279], [8.099, 3.059, 20.67], [1.693, 8.328, 18.3], [5.382, 10.057, 20.861], [0.389, 2.178, 12.976], [9.741, 4.449, 15.773], [3.498, 4.712, 15.598], [10.248, 1.836, 15.052], [4.909, 6.521, 16.653], [1.323, 8.013, 15.727], [8.585, 0.432, 15.323], [7.367, 8.564, 15.43], [10.204, 9.578, 16.316], [1.511, 6.886, 13.881]]}, "structure_after_r2SCAN": {"cell_angstrom": [10.5, 10.5, 28.0], "elements": "O O O Si O O Si Si O O O O O O Si O O Si Si O O O Si O O Si Si Si Si O O O Si Si O O O O O O O O O Si O Si O O O O O O Si Si Si O Si O Si O Si O O Si O Si Si O O O O O O O Hf O O O Hf O O O Hf O O O O Hf Hf Hf O Hf Hf Hf O Hf Hf O Hf O Hf Hf O O O Hf Hf O O O O O Hf O O O Hf O O O Hf Hf O Hf O Hf Hf O O O O O O O O O Hf O O O O O O O Dy O Dy O O Dy Dy O O O", "tags": "0010101110110011100001100000111101010111100011001100110001111111000011002121222112111212221121211121112122122111121222122221211111122211222212121111111111", "positions_angstrom": [[1.993, 1.491, 8.913], [4.124, 2.274, 7.516], [-0.024, 1.148, 11.16], [9.264, 4.665, 5.992], [9.079, 9.486, 10.537], [5.684, 2.677, 5.484], [4.377, 9.872, 9.558], [1.92, 4.665, 10.555], [7.702, 1.053, 9.993], [8.797, 4.752, 7.546], [9.24, 0.126, 13.15], [1.117, 5.654, 9.55], [2.145, 7.383, 7.976], [10.11, 0.345, 8.668], [7.337, 5.572, 10.79], [2.889, 7.889, 11.946], [3.042, 3.686, 9.852], [0.971, 0.713, 7.905], [4.201, 2.12, 5.91], [4.209, 0.537, 5.548], [8.827, 8.846, 6.001], [5.041, 0.711, 10.206], [8.671, 10.467, 9.274], [0.707, 1.694, 6.623], [6.186, 9.282, 5.981], [2.077, 8.446, 6.743], [9.853, 7.606, 6.311], [4.667, 9.713, 6.369], [6.466, 0.752, 10.981], [5.477, 7.964, 12.939], [8.975, 5.442, 10.896], [6.904, 4.847, 9.358], [0.854, 7.152, 8.941], [9.558, 3.93, 10.877], [7.365, 2.613, 7.615], [6.722, 4.578, 11.915], [4.688, 10.034, 7.957], [2.852, 9.778, 10.132], [1.223, 3.543, 14.681], [0.855, 8.139, 10.163], [0.896, 9.557, 12.168], [10.065, 7.369, 7.937], [2.804, 2.816, 5.337], [7.881, 3.848, 8.533], [6.683, 9.826, 11.715], [7.26, 3.22, 12.608], [1.689, 9.894, 7.348], [1.978, 3.761, 7.614], [0.649, 3.77, 11.184], [6.974, 7.106, 10.966], [3.549, 8.567, 6.068], [7.71, 10.076, 8.004], [2.548, 6.628, 12.93], [-0.083, 3.204, 15.611], [2.926, 2.761, 8.483], [8.186, 3.61, 5.318], [1.425, 3.113, 6.229], [5.094, 8.556, 10.174], [9.936, 10.241, 11.73], [2.539, 9.385, 16.068], [6.03, 8.337, 11.499], [8.907, 3.188, 12.214], [6.429, 1.982, 12.004], [1.928, 8.873, 11.121], [9.304, 6.249, 5.575], [7.235, 2.443, 5.993], [7.643, 9.903, 6.394], [7.726, 0.898, 5.702], [9.01, 3.24, 9.548], [2.546, 5.351, 11.862], [0.268, 4.088, 5.658], [0.856, 7.983, 5.76], [7.749, 4.792, 22.524], [6.424, 4.281, 18.193], [1.205, 3.039, 22.148], [4.044, 4.972, 18.892], [7.747, 1.292, 22.52], [-0.267, 10.04, 20.763], [9.12, 8.289, 21.049], [3.542, 1.557, 18.947], [7.15, 6.199, 16.849], [-0.269, 3.041, 20.761], [5.574, 7.215, 14.784], [7.742, 2.4, 16.563], [8.976, 4.601, 18.858], [2.456, 10.047, 20.565], [3.844, 8.03, 18.916], [1.206, 10.04, 22.15], [1.206, 6.538, 22.144], [6.456, 6.539, 22.152], [1.265, 0.661, 18.152], [1.692, 2.644, 18.608], [3.872, 8.292, 21.046], [10.02, 10.067, 18.193], [2.5, 8.292, 22.516], [6.297, 10.147, 18.687], [2.421, 6.577, 18.444], [6.542, 8.1, 18.47], [6.452, 3.039, 22.149], [6.504, 5.621, 14.41], [7.944, 2.827, 18.466], [5.66, 6.312, 18.252], [0.057, 1.291, 22.576], [7.827, 10.199, 17.424], [2.5, 4.789, 22.515], [9.119, 1.29, 21.049], [7.022, 4.265, 15.775], [5.308, 8.294, 22.577], [4.982, 3.039, 20.758], [5.087, 3.626, 16.084], [4.813, 10.182, 17.506], [7.231, 3.016, 14.168], [2.888, 9.801, 17.894], [2.458, 6.541, 20.56], [1.69, 5.992, 16.597], [4.984, 6.542, 20.762], [3.867, 1.289, 21.049], [0.059, 4.793, 22.574], [3.718, 6.288, 14.019], [7.707, 10.04, 20.565], [6.455, 10.04, 22.149], [9.118, 4.79, 21.049], [7.75, 8.29, 22.522], [4.763, 3.051, 18.032], [0.059, 8.287, 22.575], [-0.254, 5.239, 17.486], [8.075, 8.035, 17.016], [1.223, 4.899, 18.857], [9.18, 8.443, 18.904], [9.226, 1.313, 18.975], [2.865, 3.244, 17.204], [7.706, 6.54, 20.566], [-0.266, 6.539, 20.755], [5.308, 4.79, 22.573], [6.23, 1.702, 18.739], [9.723, 6.95, 16.658], [3.871, 4.79, 21.044], [5.306, 1.289, 22.575], [2.453, 3.036, 20.562], [2.498, 1.292, 22.524], [0.213, 3.119, 17.21], [7.704, 3.044, 20.565], [1.347, 8.293, 18.151], [4.986, 10.041, 20.756], [0.258, 2.069, 12.998], [9.33, 4.436, 15.71], [3.112, 4.696, 15.506], [9.896, 1.82, 14.997], [4.496, 6.507, 16.632], [0.949, 7.992, 15.641], [8.224, 0.419, 15.259], [7.031, 8.591, 15.355], [9.821, 9.56, 16.229], [1.213, 6.888, 13.757]]}, "notes_on_the_results": {"known_limit": "Where our DFT code holds a lanthanide's 4f shell in the core, it uses pslibrary's PAW files with an added f projector. That projector was set by agreement with VASP, so a repeat in VASP isn't wholly independent. "}, "run_times": ["melt and quench of 2 cells with the learned potential PET-MAD, 64 runs (154 atoms): 2,453 to 8,651 s each on 4 vCPUs (AMD EPYC, Intel Xeon).", "r²SCAN relaxation in our DFT code, 128 runs (154 atoms): 119 to 1,497 s each on 16 vCPUs (AMD EPYC, Intel Xeon).", "HSE06 single point in our DFT code, 4 runs (154 atoms): 420 to 805 s each on 16 vCPUs (AMD EPYC, Intel Xeon)."]}